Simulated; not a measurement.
{"formula": "Tl3Cu4USe6", "space_group": "P2_1/c", "property": "magnetic ground state among collinear orders", "method": {"name": "r²SCAN", "program": "dft", "known_error": "On compounds of Ce, Yb and the actinides in our tests, it told rightly whether a magnet has a net moment or is an antiferromagnet in 29 of 41, and gave moments to 30 of 43 that have no magnetic order. Its competing phases and elements may have used any of our builds. Put on one zero, their energies agreed within 0.13 meV per atom in nine of ten, but about one magnetic run in fifty ended in another state."}, "notes": ["The moments are spins alone, and a site's is that within a sphere whose radius is about 0.4 of its atom's shortest bond.", "A label such as U1 counts that element's sites, in the structure's order.", "The values with spin–orbit coupling rest on a further run, with no atom moved and the spins started along c. All the others leave it out. A small change in an actinide's spin doesn't show that the coupling matters little.", "A partly filled 5f shell has several states in r²SCAN, and a calculation can end in one that is up to 0.1 eV per atom above the lowest, with another gap and another ranking of the magnetic orders.", "The moments on uranium are the spins alone, without the orbital moment, which opposes the spin and is usually as large or larger. The real moments on uranium, and their order, may be quite different, or they may vanish.", "r²SCAN puts the filled 5f levels of uranium too high and the empty ones too low, so the real gap may be much wider than r²SCAN's."], "caution": "Some of these results are doubtful; see the notes after them.", "values": {"magnetic_order": "antiferromagnetic", "kind_of_order_is_decided_in_this_method": false, "net_moment_μB_per_formula_unit": 0.0, "site_moments_μB": {"U1": [1.5, -1.5], "U2": [1.51, -1.51], "Se1": [0.05, -0.05], "Se2": [0.03, -0.03], "Se3": [0.04, -0.04], "Se4": [0.04, -0.04], "Se5": [0.04, -0.04], "Se6": [0.04, -0.04]}, "with_spin_orbit": {"sizes_of_spin_moments_μB": {"U": 1.35}}, "without_it_on_the_same_k_points": {"sizes_of_spin_moments_μB": {"U": 1.5}}, "list_of_orders": [{"order": "the ground state's order (spins opposed in all of the U1–U1 pairs at 6.89 Å, all of the U2–U2 pairs at 6.89 Å and none of the U1–U2 pairs at 8.34 Å)", "energy_meV_per_magnetic_atom": -4.1}, {"order": "spins opposed in none of the U1–U1 pairs at 6.89 Å, none of the U2–U2 pairs at 6.89 Å and all of the U1–U2 pairs at 8.34 Å", "energy_meV_per_magnetic_atom": -3.4}, {"order": "spins opposed in all of the U1–U1 pairs at 6.89 Å, none of the U2–U2 pairs at 6.89 Å and half of the U1–U2 pairs at 8.34 Å", "energy_meV_per_magnetic_atom": -2.6}, {"order": "parallel spins", "energy_meV_per_magnetic_atom": 0}]}, "structure": {"cell": {"a": 15.405, "b": 11.455, "c": 7.663, "beta": 94.29}, "sites": [["Tl", "4e", 0.2074, 0.1069, 0.6455], ["Tl", "4e", 0.2515, 0.7161, 0.053], ["Tl", "4e", 0.2897, 0.0903, 0.1096], ["Cu", "4e", 0.015, 0.5943, 0.0901], ["Cu", "4e", 0.0205, 0.7273, 0.815], ["Cu", "4e", 0.4922, 0.5986, 0.5825], ["Cu", "4e", 0.4932, 0.7249, 0.3036], ["U", "2a", 0, 0, 0], ["U", "2d", 0.5, 0, 0.5], ["Se", "4e", 0.077, 0.217, 0.9551], ["Se", "4e", 0.0971, 0.5413, 0.8262], ["Se", "4e", 0.1282, 0.6096, 0.3293], ["Se", "4e", 0.3789, 0.6194, 0.7854], ["Se", "4e", 0.4061, 0.5476, 0.2975], ["Se", "4e", 0.4118, 0.2127, 0.4386]], "relaxed_in": "r²SCAN", "starting_structure": "a measured one from the Crystallography Open Database"}, "ground_state": {"method": "r²SCAN", "program": "dft", "energy_above_hull_meV_per_atom": 0}, "notes_on_the_results": {"notes": ["By their coarse meshes of k-points, the list's energies can be several meV off.", "The magnetic order is undecided, since a search that included doubled cells couldn't be completed, and an order in one may lie lower. The values are for the lowest order that was found without doubling the cell. Spins are opposed in all of the U1–U1 pairs at 6.89 Å and in all of the U2–U2 pairs at 6.89 Å. The spins form alternating (010) layers, 5.7 Å apart. With its spins parallel, the net moment is 1.00 μB per formula unit, which counts the spin outside the spheres too.", "This is the lowest state found from seven collinear starts. The list's distances and energies, per U, are from rougher runs with fewer k-points, on the structure relaxed from parallel spins. With the full k-points, and relaxed only where that promised a gain, this state lies 4.2 meV per U below parallel spins. Relaxing this order promised next to no gain, so its structure is the one to which the parallel start relaxed. The list leaves out further states, from −2.6 up.", "The ground state's band edges weren't searched for again with spin–orbit coupling, so its gap with that may be too wide."]}}